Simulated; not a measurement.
{"material": "amorphous Ge₃₅Te₄₄Se₂₁", "nominal_atomic_percent": {"Ge": 35.0, "Se": 21.0, "Te": 44.0}, "how_its_cells_were_made": "A learned potential (a NEP) cooled 6 melts of about 100 atoms (starting temperature 1200 K) at 0.7 K/ps, under 0.3 GPa, and another, PET-MAD, annealed them. VASP, in r²SCAN+rVV10 without spin, then relaxed each glass's atoms and volume at 0 K. The melts were cooled under a load, which was chosen to bring six trial glasses near their measured densities. So fast a quench leaves more disorder than a real glass has, and the composition may really crystallise or unmix.", "cell": "Number 5 of 6. One cell's values scatter about the glass's.", "atoms_in_the_cell": {"Ge": 35, "Se": 21, "Te": 44}, "structure": {"method": "A learned potential's quench, last relaxed in r²SCAN+rVV10 by our DFT code.", "cubic_cell_side_angstrom": 14.774, "positions_angstrom": {"Ge": [[6.32, 8.64, 8.32], [2.54, 3.83, 3.5], [8.0, 0.5, 5.93], [0.03, 13.06, 11.45], [14.3, 1.23, 0.6], [9.65, 2.59, 4.3], [0.99, 1.78, 11.65], [4.2, 7.85, 11.66], [7.91, 9.48, 11.61], [10.42, 2.15, 0.47], [14.04, 9.26, 1.19], [2.65, 3.45, 14.53], [0.8, 9.04, 12.96], [14.17, 11.16, 7.81], [7.97, 1.77, 12.19], [8.41, 12.98, 14.2], [3.89, 7.13, 4.53], [6.74, 5.31, 3.84], [6.57, 13.57, 2.66], [0.57, 10.69, 4.1], [4.68, 3.19, 10.19], [10.77, 11.44, 12.04], [12.92, 2.74, 6.0], [8.76, 8.95, 5.58], [1.29, 4.18, 11.17], [2.35, 7.31, 0.96], [8.32, 8.52, 1.16], [8.79, 6.23, 9.67], [12.62, 4.51, 9.26], [7.11, 0.99, 9.33], [1.96, 13.51, 6.26], [5.01, 11.21, 5.54], [6.95, 5.56, 12.26], [1.66, 13.62, 13.86], [11.73, 9.37, 3.79]], "Se": [[10.16, 0.31, 4.89], [8.77, 8.59, 9.3], [9.32, 5.75, 11.93], [12.56, 2.22, 9.82], [8.67, 11.77, 10.99], [5.28, 1.9, 8.18], [5.89, 7.26, 13.46], [8.68, 2.61, 10.09], [3.11, 9.37, 13.38], [9.79, 0.75, 13.37], [11.55, 3.96, 4.42], [6.56, 0.0, 11.43], [0.07, 7.27, 14.46], [2.77, 5.13, 12.8], [10.71, 12.05, 14.3], [8.2, 14.14, 8.01], [1.03, 14.37, 1.35], [6.05, 14.54, 4.79], [14.42, 13.29, 6.86], [2.16, 12.47, 4.15], [7.94, 2.89, 5.98]], "Te": [[5.65, 7.53, 2.66], [11.44, 1.36, 7.67], [4.38, 4.07, 1.53], [13.57, 1.1, 12.9], [12.06, 0.59, 1.79], [1.91, 9.83, 2.01], [9.02, 13.67, 1.97], [6.89, 10.52, 0.07], [9.22, 10.12, 3.24], [2.13, 1.3, 5.83], [6.16, 5.68, 9.72], [12.16, 13.08, 10.47], [11.21, 8.85, 11.99], [14.71, 9.17, 6.19], [5.42, 10.06, 10.49], [5.05, 0.03, 0.95], [6.55, 3.38, 13.64], [11.33, 8.86, 6.31], [4.07, 12.55, 14.45], [11.64, 4.25, 14.45], [10.54, 5.44, 7.95], [3.7, 9.0, 6.33], [3.95, 12.59, 7.64], [10.96, 8.33, 14.77], [1.18, 11.04, 9.76], [1.14, 0.18, 9.67], [7.39, 10.82, 6.91], [14.3, 11.13, 13.73], [14.13, 4.73, 7.11], [7.98, 6.52, 5.96], [14.56, 1.43, 4.4], [4.56, 4.75, 5.43], [12.8, 7.26, 2.87], [13.8, 5.55, 11.38], [11.61, 11.2, 8.4], [5.83, 11.03, 2.79], [9.57, 5.92, 0.77], [2.56, 4.24, 8.93], [3.11, 1.3, 13.08], [8.41, 2.98, 1.98], [0.37, 3.68, 1.03], [13.05, 11.57, 3.15], [1.52, 6.46, 3.56], [0.32, 8.4, 10.46]]}}, "density": {"method": "The volume that VASP's r²SCAN+rVV10 gave after the learned potential's quench.", "known_error": "It was about 4% under the measured density in 32 chalcogenide glasses and films.", "g_per_cm3": 5.05}, "thermal_conductivity": {"method": "Calculated by the harmonic theory of Allen and Feldman, in r²SCAN+rVV10 without spin, by our plane-wave PAW DFT code. That relaxed the cell's atoms again at its volume, to 0.003 eV/Å, and found its force constants by perturbation theory, at 300 eV and Γ. They were interpolated to 4×4×4 wavevectors, with the long-ranged forces of the Born charges. A mode's diffusivity sums its couplings to the others by the heat flux, and we gave that sum's delta function a Gaussian's standard deviation of 0.32 meV, which is four spacings of the lower half of the modes. The modes have Bose–Einstein statistics, and the structure is frozen at every temperature. Anharmonicity, the long free paths of sound waves, any electrons' heat and a film's interfaces are left out.", "known_error": "It usually reads low, and it failed its check on changes. For about 35 chalcogenide glasses and films at room temperature, it gave a median of about 0.75 of the measured value, and 0.6 to 1.15 for eight in ten. Most bulk selenides read about 0.7, as did Ge₂Sb₂Te₅, the best-measured film, while one laboratory's films and two Te-rich glasses mostly read high. It followed the changes among bulk Ge–Ga–Se glasses, but among like tellurides it did worse than assuming none. Other temperatures are unchecked, and many such glasses soften or crystallise below 600 K.", "at_300_k_w_per_m_k": 0.138, "along_x_y_and_z_at_300_k_w_per_m_k": [0.147, 0.121, 0.146], "by_temperature_w_per_m_k": {"100 K": 0.129, "150 K": 0.134, "200 K": 0.136, "250 K": 0.138, "300 K": 0.138, "400 K": 0.139, "500 K": 0.139, "600 K": 0.139}}, "dielectric_response": {"method": "Perturbation theory in r²SCAN+rVV10 by our DFT code, on one shifted k-point, with the ions' part from the harmonic modes at Γ. One soft mode can dominate that part in a cell.", "known_error": "These weren't checked against measurements, and defect levels in a quenched cell's gap can inflate them. In 99 chalcogenide cells the electronic constant was a median 6% above that of a method in VASP, and the static one 9%. In this cell, the program warned that the k-points may be too few for this response.", "electronic_dielectric_constant": 12.8, "static_dielectric_constant": 26.6, "mean_born_charges_e": {"Ge": 2.33, "Se": -1.78, "Te": -1.0}}, "run_times": ["r²SCAN+rVV10 relaxation, perturbation theory with a field and Allen–Feldman sums in our DFT code (100 atoms): 1,306 s on 16 vCPUs (AMD EPYC)."]}